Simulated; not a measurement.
{"subject": "A substitution in water: the Si–O bond of C[Si]1(C)O[Si](C)(C)[O:2][Si:1](C)(C)O1, attacked in water by H₃O⁺ (hydrolysis), with 3 further water molecules", "context": "The etchant is met in acid baths. Clusters and etchants are crossed systematically, so this needn't be a workable etch, and one step's rate isn't a film's etch rate.", "cluster_smiles": "C[Si]1(C)O[Si](C)(C)[O:2][Si:1](C)(C)O1", "etchant_smiles": "[OH3+:3]", "numbered_atoms": "1 is the centre, 2 leaves it, and 3 or an atom like it attacks. Protons on N, O, S and halogens are free to move, so the names are of the starting forms.", "total_charge": 1, "method": {"search": "A learned potential (OrbMol-v2), with a correction for the solvent that we fitted to DFT, searched at random for the complexes, intermediates and saddles, with protons passing directly or by way of the other molecules. It kept only paths on which the named etchant breaks the named bond, though a water may bind the centre too, and which leave the cluster's other bonds whole. So an attack by another of the molecules, on another bond or on a capping group may be faster. Most of that search ran on a quicker network that we taught to copy the potential, which then refined the lowest. All structures are closed shells, so no path by way of radicals, or of the solid's own electrons and holes, was searched.", "structures_and_vibrations": "B3LYP-D4 in PySCF, in a C-PCM continuum of water with SMD's radii (but at least 2 Å for metals), then converged the lowest candidates, followed each saddle downhill to both its ends by relaxations in short steps, and gave the vibrations, by differences of its forces. Its basis is def2-SVP on H to F, and def2-TZVP on heavier atoms without the main groups' f functions, with diffuse functions on N, chalcogens and halogens. Every structure, vibration and energy here is from DFT or beyond. ", "energies": "Final energies are single points by PySCF, in the def2-TZVPD basis with density fitting, in SMD's continuum of water at 25 °C, with SMD18's radii for Br and I and at least 2 Å for each metal. Elements past Kr have def2's scalar-relativistic core potentials, and there is no other relativity, no spin–orbit coupling and no counterpoise correction. The second continuum is C-PCM, with 1.2 times the van der Waals radii (1.32 Å for H, and at least 2.4 Å for metals) and no surface tensions. The values in a vacuum are on the same structures. There most ions with two or more negative charges don't bind their last electrons, which only the basis holds in. CCSD(T) is a composite estimate of its basis limit in a vacuum, with ωB97M-V's solvation energy added: Hartree–Fock in quadruple zeta, MP2's correlation extrapolated from triple and quadruple zeta (both by PySCF), and Psi4's DLPNO-CCSD(T) less its local MP2 in triple zeta, with its normal cut-offs, but for a tight one on pairs and looser ones on triples. The bases are jun-cc-pV(n+d)Z for H, B to F and Al to Cl, cc-pwCVnZ for the d block, and aug-cc-pwCVnZ less its highest diffuse shell for the heavier p block, with core potentials from Cu on. The d block's outer cores and the heavier p block's d shells are correlated, and other cores are frozen. On 14 small reactions of ours, the local approximation was 0.014 eV (0.6% of their mean size) from canonical CCSD(T) on average, and at most 0.04 eV (3%), and bound every complex a little too weakly.", "charges_and_bond_orders": "Charges, Wiberg's bond orders (both in intrinsic atomic orbitals) and frontier levels are ωB97M-V's in SMD. Atoms are numbered by their lines in that point's own structure, and angles are in degrees.", "free_energies": "A free energy adds to each method's energy the zero-point and thermal terms of a rigid rotor and harmonic oscillator, with Grimme's free-rotor entropy for soft modes, at 1 mol/L. Each state is the lowest arrangement that was found for it, with no symmetry number or entropy of conformers, so values are for one bond. Changes of conformer and of hydrogen bonds, the moves of protons away from an intermediate's centre or within the reactants' and products' complexes, and a metal's uptake of water are all taken to be fast.", "barriers_and_rates": "The barrier is the largest rise in free energy along the path, from the separate reactants, their complex, or any intermediate that is reached before that rise's top. B3LYP-D4, with estimated thermal terms, judges which minima off the path are so reached. But where such a minimum seemed deep enough to raise the barrier, and its way in lay within about 30 kJ/mol of that top, ωB97M-V at 25 °C settles it for all methods. Every method's barrier is along the path that is lowest by ωB97M-V, which needn't be its own lowest. Rates are Eyring's, with no tunnelling or recrossing. The continuum is that of pure water at 25 °C at every temperature, which is a rough stand-in for a hot or concentrated bath, and its own entropy is counted in the energy. Bringing molecules together costs a gas's entropy here, so a barrier from the separate reactants probably grows too fast with temperature, by roughly 15 kJ/mol in 100 K, and these rates give no reliable activation energy."}, "known_errors": "These calculations missed their check against measurements, in every method. On 31 measured rates of molecules in water, ωB97M-V's barriers are 13 kJ/mol (17%) off on average, which is over a hundredfold in rate. It orders 49 of 53 clearly different pairs of molecules' rates rightly, but its differences are about as far off as the measured ones are large. Against 19 etch rates of Si, Ge and their compounds, each taken as one site's barrier, it's 27 kJ/mol (30%) off, and orders only 16 of 21 clear pairs rightly, so it doesn't predict selectivities. Its 22 activation energies are 30 kJ/mol (51%) too low on average. No molecule tested an oxidation, fluoride's attack on Si, or any bond of Si or Ge but Si–O, and nothing tested HfO₂, ZrO₂, a low-k film or any III–V compound but AlN. For Si–O bonds, ωB97M-V's barriers are 13 kJ/mol (19%) too high on average for four methylsiloxanes with H₃O⁺ and OH⁻, but 30 (30%) too low against six etch rates of silica. H₃O⁺ has to stay beside the bond, and one of its own few waters attacks, so its barrier is probably higher than in a bath. Water's own path also runs in such a bath, so a barrier above water's doesn't mean that this etchant slows the step. In our own tests, three new searches in place of the one, with an earlier and less thorough way of following them up, moved 102 barriers by 4 kJ/mol (6%) on average, 13 of them by over 10, and by at most 26. Converging and vibrating the structures again in a triple-zeta basis on every atom moved 21 smaller cases' barriers by 1.2 kJ/mol (1.4%) on average, and by at most 4. The forces leave out the grid's response. Adding it, on a finer grid, moved 34 structures' free energies by 0.3 kJ/mol on average (0.4% of a typical barrier), and by at most 3.", "separate_reactants": {"about": "The zero of every level is the cluster alone at 1 mol/L, and the etchant together with its waters at 1 mol/L, each in the continuum.", "cluster": {"centre": "Si9", "centre's_charge": 1.73, "centre's_neighbours": [{"atoms": "Si9–O8", "group": "O(Si), which leaves", "length_ang": 1.658, "bond_order": 0.72, "charge": -1.01, "hydrogen_bonds_accepted": 0}, {"atoms": "Si9–C10", "group": "CH₃", "length_ang": 1.852, "bond_order": 0.81, "charge": -0.93, "angle_from_the_leaving_atom": 109}, {"atoms": "Si9–C11", "group": "CH₃", "length_ang": 1.852, "bond_order": 0.81, "charge": -0.93, "angle_from_the_leaving_atom": 109}, {"atoms": "Si9–O12", "group": "O(Si)", "length_ang": 1.658, "bond_order": 0.72, "charge": -1.01, "hydrogen_bonds_accepted": 0, "angle_from_the_leaving_atom": 106}], "highest_filled_eV": -9.817, "lowest_empty_eV": 0.895}, "etchant_with_its_waters": {"molecules": "H₃O⁺ + 3 H₂O", "highest_filled_eV": -12.24, "imaginary_modes_counted_as_real_per_cm": ["30i"]}}, "mechanism": "associative: the centre takes a new group, and the bond breaks afterwards", "lowest_path_found": [{"point": "the reactants' complex", "molecules": "Si₃C₆H₁₈O₃ + H₃O⁺ + 3 H₂O", "free_energy_at_25_C_kJ_per_mol": {"ωB97M-V": 32.8, "PBE0-D3(BJ)": 27.1, "r²SCAN-D4": 28.9, "LC-ωPBE-D3(BJ)": 31.3, "ωB97M-V in C-PCM": 42.4}, "energy_without_thermal_terms_by_ωB97M-V_kJ_per_mol": -50.0, "centre": "Si9", "centre's_charge": 1.69, "centre's_neighbours": [{"atoms": "Si9–O8", "group": "O(Si), which leaves", "length_ang": 1.673, "bond_order": 0.7, "charge": -0.99, "hydrogen_bonds_accepted": 1}, {"atoms": "Si9–C10", "group": "CH₃", "length_ang": 1.845, "bond_order": 0.85, "charge": -0.91, "angle_from_the_leaving_atom": 110}, {"atoms": "Si9–C11", "group": "CH₃", "length_ang": 1.85, "bond_order": 0.82, "charge": -0.92, "angle_from_the_leaving_atom": 110}, {"atoms": "Si9–O12", "group": "O(Si)", "length_ang": 1.673, "bond_order": 0.7, "charge": -0.99, "hydrogen_bonds_accepted": 1, "angle_from_the_leaving_atom": 104}]}, {"point": "saddle 1", "what": "Between the two ends of its descents, Si9–O16 forms and H36 moves from O13 to O12.", "unstable_mode_per_cm": "93i", "that_mode_mostly_changes": ["Si9–O16"], "free_energy_at_25_C_kJ_per_mol": {"ωB97M-V": 90.7, "PBE0-D3(BJ)": 93.7, "r²SCAN-D4": 96.4, "LC-ωPBE-D3(BJ)": 93.2, "ωB97M-V in C-PCM": 91.9}, "energy_without_thermal_terms_by_ωB97M-V_kJ_per_mol": 27.1, "centre": "Si9", "centre's_charge": 1.66, "centre's_neighbours": [{"atoms": "Si9–O8", "group": "O(Si), which leaves", "length_ang": 1.651, "bond_order": 0.74, "charge": -0.97, "hydrogen_bonds_accepted": 1}, {"atoms": "Si9–C10", "group": "CH₃", "length_ang": 1.847, "bond_order": 0.87, "charge": -0.89, "angle_from_the_leaving_atom": 116}, {"atoms": "Si9–C11", "group": "CH₃", "length_ang": 1.85, "bond_order": 0.85, "charge": -0.9, "angle_from_the_leaving_atom": 118}, {"atoms": "Si9–O12", "group": "OH(Si)", "length_ang": 1.831, "bond_order": 0.47, "charge": -0.83, "hydrogen_bonds_accepted": 0, "angle_from_the_leaving_atom": 96}, {"atoms": "Si9–O16", "group": "OH₂", "length_ang": 2.468, "bond_order": 0.16, "charge": -0.76, "hydrogen_bonds_accepted": 0, "angle_from_the_leaving_atom": 82}], "other_changing_bonds": [{"atoms": "O12–H36", "length_ang": 1.044, "bond_order": 0.61}, {"atoms": "O13–H36", "length_ang": 1.48, "bond_order": 0.21}]}, {"point": "intermediate 1", "what": "an adduct", "molecules": "Si₃C₆H₂₁O₄⁺ + 3 H₂O", "free_energy_at_25_C_kJ_per_mol": {"ωB97M-V": 84.7, "PBE0-D3(BJ)": 87.6, "r²SCAN-D4": 89.7, "LC-ωPBE-D3(BJ)": 86.1, "ωB97M-V in C-PCM": 86.2}, "energy_without_thermal_terms_by_ωB97M-V_kJ_per_mol": 14.8, "note": "It's the same molecule as intermediate 2, but for its conformer and any protons away from the centre, with a like group named as the one that leaves. So no saddle need be crossed between them.", "centre": "Si9", "centre's_charge": 1.64, "centre's_neighbours": [{"atoms": "Si9–O8", "group": "O(Si), which leaves", "length_ang": 1.661, "bond_order": 0.72, "charge": -0.98, "hydrogen_bonds_accepted": 1}, {"atoms": "Si9–C10", "group": "CH₃", "length_ang": 1.858, "bond_order": 0.85, "charge": -0.89, "angle_from_the_leaving_atom": 116}, {"atoms": "Si9–C11", "group": "CH₃", "length_ang": 1.861, "bond_order": 0.85, "charge": -0.89, "angle_from_the_leaving_atom": 119}, {"atoms": "Si9–O12", "group": "OH(Si)", "length_ang": 2.026, "bond_order": 0.32, "charge": -0.84, "hydrogen_bonds_accepted": 0, "angle_from_the_leaving_atom": 89}, {"atoms": "Si9–O16", "group": "OH₂", "length_ang": 1.948, "bond_order": 0.39, "charge": -0.7, "hydrogen_bonds_accepted": 0, "angle_from_the_leaving_atom": 91}]}, {"point": "intermediate 2", "what": "an adduct", "molecules": "Si₃C₆H₂₁O₄⁺ + 3 H₂O", "free_energy_at_25_C_kJ_per_mol": {"ωB97M-V": 83.1, "PBE0-D3(BJ)": 85.9, "r²SCAN-D4": 88.0, "LC-ωPBE-D3(BJ)": 84.5, "ωB97M-V in C-PCM": 85.2}, "energy_without_thermal_terms_by_ωB97M-V_kJ_per_mol": 13.6, "note": "It's the same molecule as intermediate 1, but for its conformer and any protons away from the centre, with a like group named as the one that leaves. So no saddle need be crossed between them.", "centre": "Si9", "centre's_charge": 1.64, "centre's_neighbours": [{"atoms": "Si9–O8", "group": "OH(Si), which leaves", "length_ang": 2.032, "bond_order": 0.32, "charge": -0.84, "hydrogen_bonds_accepted": 0}, {"atoms": "Si9–C10", "group": "CH₃", "length_ang": 1.86, "bond_order": 0.85, "charge": -0.89, "angle_from_the_leaving_atom": 88}, {"atoms": "Si9–C11", "group": "CH₃", "length_ang": 1.859, "bond_order": 0.85, "charge": -0.89, "angle_from_the_leaving_atom": 88}, {"atoms": "Si9–O12", "group": "O(Si)", "length_ang": 1.661, "bond_order": 0.72, "charge": -0.98, "hydrogen_bonds_accepted": 1, "angle_from_the_leaving_atom": 89}, {"atoms": "Si9–O15", "group": "OH₂", "length_ang": 1.943, "bond_order": 0.39, "charge": -0.7, "hydrogen_bonds_accepted": 0, "angle_from_the_leaving_atom": 180}]}, {"point": "saddle 2", "what": "Between the two ends of its descents, Si9–O8 breaks and H41 moves from O15 to O13.", "unstable_mode_per_cm": "57i", "that_mode_mostly_changes": ["O8–Si9"], "free_energy_at_25_C_kJ_per_mol": {"ωB97M-V": 86.4, "PBE0-D3(BJ)": 89.2, "r²SCAN-D4": 90.3, "LC-ωPBE-D3(BJ)": 88.6, "ωB97M-V in C-PCM": 87.1}, "energy_without_thermal_terms_by_ωB97M-V_kJ_per_mol": 18.1, "centre": "Si9", "centre's_charge": 1.65, "centre's_neighbours": [{"atoms": "Si9–O8", "group": "OH(Si), which leaves", "length_ang": 2.256, "bond_order": 0.21, "charge": -0.86, "hydrogen_bonds_accepted": 0}, {"atoms": "Si9–C10", "group": "CH₃", "length_ang": 1.857, "bond_order": 0.85, "charge": -0.89, "angle_from_the_leaving_atom": 85}, {"atoms": "Si9–C11", "group": "CH₃", "length_ang": 1.853, "bond_order": 0.86, "charge": -0.89, "angle_from_the_leaving_atom": 85}, {"atoms": "Si9–O12", "group": "O(Si)", "length_ang": 1.653, "bond_order": 0.73, "charge": -0.98, "hydrogen_bonds_accepted": 1, "angle_from_the_leaving_atom": 86}, {"atoms": "Si9–O15", "group": "OH₂", "length_ang": 1.862, "bond_order": 0.46, "charge": -0.69, "hydrogen_bonds_accepted": 0, "angle_from_the_leaving_atom": 179}], "other_changing_bonds": [{"atoms": "O13–H41", "length_ang": 1.482, "bond_order": 0.21}, {"atoms": "O15–H41", "length_ang": 1.045, "bond_order": 0.61}], "other_imaginary_modes_counted_as_real_per_cm": ["20i"]}, {"point": "the products' complex", "molecules": "Si₃C₆H₂₀O₄ + H₃O⁺ + 2 H₂O", "energy_without_thermal_terms_by_ωB97M-V_kJ_per_mol": -34.3, "centre": "Si9", "centre's_charge": 1.69, "centre's_neighbours": [{"atoms": "Si9–O8", "group": "OH(Si), which leaves", "length_ang": 3.683, "bond_order": 0, "charge": -0.88, "hydrogen_bonds_accepted": 1}, {"atoms": "Si9–C10", "group": "CH₃", "length_ang": 1.847, "bond_order": 0.84, "charge": -0.91}, {"atoms": "Si9–C11", "group": "CH₃", "length_ang": 1.85, "bond_order": 0.83, "charge": -0.92}, {"atoms": "Si9–O12", "group": "O(Si)", "length_ang": 1.677, "bond_order": 0.69, "charge": -0.98, "hydrogen_bonds_accepted": 1}, {"atoms": "Si9–O15", "group": "OH", "length_ang": 1.671, "bond_order": 0.73, "charge": -0.88, "hydrogen_bonds_accepted": 1}]}], "barrier": {"range_over_the_methods_kJ_per_mol": 5.7, "that_range_as_percent_of_ωB97M-V's_barrier": 6, "by_ωB97M-V_it_runs": "from the separate reactants to saddle 1", "its_parts_by_ωB97M-V_kJ_per_mol": {"energy_in_a_vacuum": -18.4, "the_continuum": 45.5, "zero_point_energy": 7.8, "thermal_enthalpy": 0.1, "minus_T_times_entropy": 55.7}, "the_same_rise_by_the_structures'_B3LYP-D4_kJ_per_mol": 91.6}, "rates": [{"celsius": 25, "barrier_by_ωB97M-V_kJ_per_mol": 90.7, "log10_of_the_rate_per_second_with_1_mol_per_L_of_etchant": {"ωB97M-V": -3.1, "PBE0-D3(BJ)": -3.6, "r²SCAN-D4": -4.1, "LC-ωPBE-D3(BJ)": -3.5, "ωB97M-V in C-PCM": -3.3}, "log10_of_the_dilute_rate_constant_from_the_separate_reactants_by_ωB97M-V_L_per_mol_s": -3.1}, {"celsius": 80, "barrier_by_ωB97M-V_kJ_per_mol": 101.1, "log10_of_the_rate_per_second_with_1_mol_per_L_of_etchant": {"ωB97M-V": -2.1, "PBE0-D3(BJ)": -2.5, "r²SCAN-D4": -2.9, "LC-ωPBE-D3(BJ)": -2.5, "ωB97M-V in C-PCM": -2.3}}, {"celsius": 160, "barrier_by_ωB97M-V_kJ_per_mol": 116.1, "log10_of_the_rate_per_second_with_1_mol_per_L_of_etchant": {"ωB97M-V": -1.0, "PBE0-D3(BJ)": -1.4, "r²SCAN-D4": -1.7, "LC-ωPBE-D3(BJ)": -1.3, "ωB97M-V in C-PCM": -1.2}}], "another_path": {"mechanism": "associative: the centre takes a new group, and the bond breaks afterwards", "points": ["the reactants' complex", {"point": "saddle 3", "what": "Between the two ends of its descents, Si9–O15 forms and H43 moves from O13 to O8.", "unstable_mode_per_cm": "95i", "that_mode_mostly_changes": ["Si9–O15"], "free_energy_at_25_C_kJ_per_mol": {"ωB97M-V": 93.6, "PBE0-D3(BJ)": 96.4, "r²SCAN-D4": 99.1, "LC-ωPBE-D3(BJ)": 96.0, "ωB97M-V in C-PCM": 93.9}, "energy_without_thermal_terms_by_ωB97M-V_kJ_per_mol": 27.8, "centre": "Si9", "centre's_charge": 1.66, "centre's_neighbours": [{"atoms": "Si9–O8", "group": "OH(Si), which leaves", "length_ang": 1.833, "bond_order": 0.47, "charge": -0.83, "hydrogen_bonds_accepted": 0}, {"atoms": "Si9–C10", "group": "CH₃", "length_ang": 1.851, "bond_order": 0.85, "charge": -0.9, "angle_from_the_leaving_atom": 97}, {"atoms": "Si9–C11", "group": "CH₃", "length_ang": 1.847, "bond_order": 0.87, "charge": -0.89, "angle_from_the_leaving_atom": 97}, {"atoms": "Si9–O12", "group": "O(Si)", "length_ang": 1.651, "bond_order": 0.74, "charge": -0.97, "hydrogen_bonds_accepted": 1, "angle_from_the_leaving_atom": 96}, {"atoms": "Si9–O15", "group": "OH₂", "length_ang": 2.452, "bond_order": 0.16, "charge": -0.76, "hydrogen_bonds_accepted": 0, "angle_from_the_leaving_atom": 178}], "other_changing_bonds": [{"atoms": "O8–H43", "length_ang": 1.043, "bond_order": 0.61}, {"atoms": "O13–H43", "length_ang": 1.481, "bond_order": 0.21}]}, "intermediate 2", "saddle 2", "the products' complex"], "barrier_at_25_C_kJ_per_mol": {"ωB97M-V": 93.6, "PBE0-D3(BJ)": 96.4, "r²SCAN-D4": 99.1, "LC-ωPBE-D3(BJ)": 96.0, "ωB97M-V in C-PCM": 93.9}}, "net_reaction": {"about": "That bond's reaction with the neutral reagent, between separate molecules in the continuum with no explicit water, each at 1 mol/L but for water, which is pure. Against eight measured equilibria, ωB97M-V's net reactions are 28 kJ/mol (109%) too favourable for the four in which HF replaces a borate's OH, and 6 (47%) off on average for the rest.", "smiles": "C[Si]1(C)O[Si](C)(C)O[Si](C)(C)O1 + O >> C[Si](C)(O)O[Si](C)(C)O[Si](C)(C)O", "free_energy_at_25_C_kJ_per_mol": {"ωB97M-V": 18.1, "PBE0-D3(BJ)": 16.5, "r²SCAN-D4": 14.7, "LC-ωPBE-D3(BJ)": 20.0, "CCSD(T)": 21.1, "ωB97M-V in C-PCM": 18.9}, "energy_without_thermal_terms_by_ωB97M-V_kJ_per_mol": -13.9}, "other_saddles_or_held_points": {"about": "These are the structures' own B3LYP-D4 energies, with no thermal terms, above the reactants' complex. None is on the paths above.", "list": [{"between": ["the reactants' complex", "the products' complex"], "is_a_saddle": true, "energy_kJ_per_mol": 87.8, "changing_bonds_ang": ["O–Si 1.83", "O–H 1.05", "Si–O 2.50", "O–H 1.47"]}]}, "starts_in_the_search": 9837, "series": ["C[Si]1(C)O[Si](C)(C)[O:2][Si:1](C)(C)O1 with each etchant"], "structures_ang": {"the separate cluster": ["C -2.443 0.864 -1.904", "Si -1.015 -0.213 -1.424", "C -0.718 -1.600 -2.616", "O 0.356 0.711 -1.304", "Si 1.426 1.032 -0.079", "C 1.450 2.853 0.254", "C 3.090 0.353 -0.527", "O 0.846 0.234 1.253", "Si -0.447 -0.768 1.522", "C -1.533 -0.030 2.829", "C 0.168 -2.460 1.957", "O -1.278 -0.835 0.089", "H -3.375 0.276 -1.952", "H -2.584 1.676 -1.173", "H -2.274 1.316 -2.895", "H 0.139 -2.213 -2.293", "H -0.503 -1.209 -3.624", "H -1.604 -2.253 -2.684", "H 0.443 3.216 0.518", "H 2.131 3.088 1.088", "H 1.795 3.407 -0.634", "H 3.029 -0.730 -0.720", "H 3.480 0.844 -1.434", "H 3.813 0.519 0.289", "H -2.419 -0.661 3.003", "H -0.986 0.060 3.782", "H -1.876 0.974 2.531", "H 0.757 -2.434 2.888", "H 0.808 -2.859 1.154", "H -0.675 -3.156 2.104"], "the reactants' complex": ["C -1.614 -1.119 2.525", "Si 0.013 -0.795 1.717", "C 1.456 -1.341 2.737", "O 0.060 -1.543 0.222", "Si 0.969 -1.139 -1.123", "C 0.130 -1.751 -2.649", "C 2.692 -1.783 -0.934", "O 0.986 0.534 -1.121", "Si 1.068 1.580 0.182", "C 0.302 3.196 -0.270", "C 2.821 1.734 0.753", "O 0.150 0.835 1.366", "O -2.638 -1.843 -0.608", "O -2.939 0.681 -1.034", "O -2.459 1.917 1.174", "O -1.160 1.432 -2.741", "H -1.725 -2.197 2.727", "H -2.458 -0.793 1.901", "H -1.666 -0.586 3.488", "H 2.410 -1.133 2.229", "H 1.460 -0.816 3.707", "H 1.399 -2.424 2.934", "H -0.892 -1.358 -2.745", "H 0.081 -2.852 -2.633", "H 0.706 -1.450 -3.539", "H 3.166 -1.400 -0.017", "H 3.311 -1.479 -1.794", "H 2.688 -2.884 -0.887", "H 0.880 3.672 -1.079", "H -0.738 3.082 -0.606", "H 0.315 3.872 0.600", "H 2.878 2.385 1.641", "H 3.444 2.180 -0.039", "H 3.245 0.754 1.016", "H -1.701 -1.917 -0.324", "H -0.316 1.155 -2.324", "H -2.693 -2.343 -1.438", "H -2.758 1.168 -0.149", "H -2.827 -0.326 -0.879", "H -3.028 1.585 1.886", "H -1.553 1.620 1.407", "H -1.225 0.911 -3.557", "H -2.239 0.979 -1.723"], "saddle 1": ["C -2.948 -0.615 0.993", "Si -2.222 -0.328 -0.677", "C -3.242 -0.877 -2.105", "O -1.720 1.224 -0.859", "Si -0.400 2.003 -0.215", "C 0.466 2.950 -1.542", "C -0.892 3.015 1.248", "O 0.549 0.734 0.319", "Si 0.966 -0.723 -0.336", "C 1.334 -2.070 0.872", "C 1.616 -0.739 -2.067", "O -0.745 -1.230 -0.745", "O -0.966 -3.580 -1.636", "O 0.719 0.585 3.162", "O 3.426 0.213 2.956", "O 3.238 0.055 0.232", "H -2.242 -0.306 1.780", "H -3.879 -0.039 1.115", "H -3.181 -1.683 1.135", "H -2.705 -0.724 -3.055", "H -3.498 -1.945 -2.012", "H -4.183 -0.303 -2.138", "H -0.183 3.754 -1.926", "H 1.384 3.412 -1.146", "H 0.740 2.293 -2.382", "H -0.005 3.451 1.736", "H -1.434 2.405 1.987", "H -1.549 3.842 0.932", "H 2.373 -2.078 1.221", "H 0.665 -1.972 1.741", "H 1.118 -3.039 0.394", "H 2.662 -0.421 -2.151", "H 1.527 -1.764 -2.463", "H 0.990 -0.088 -2.698", "H -0.326 -4.174 -1.209", "H -0.824 -2.201 -1.120", "H -0.764 -3.629 -2.585", "H 0.587 0.678 2.196", "H 0.427 1.432 3.533", "H 3.352 0.163 1.211", "H 2.474 0.398 3.150", "H 3.385 0.939 -0.137", "H 3.909 0.983 3.291"], "intermediate 1": ["C -2.864 -0.651 1.041", "Si -2.164 -0.355 -0.644", "C -3.246 -0.891 -2.038", "O -1.731 1.226 -0.817", "Si -0.404 2.015 -0.208", "C 0.443 2.935 -1.568", "C -0.892 3.075 1.224", "O 0.565 0.786 0.365", "Si 1.184 -0.636 -0.230", "C 1.219 -2.070 0.951", "C 1.661 -0.719 -2.027", "O -0.690 -1.188 -0.765", "O -0.813 -3.583 -1.793", "O 0.725 0.676 3.203", "O 3.366 0.177 2.827", "O 2.989 -0.110 0.282", "H -2.148 -0.335 1.817", "H -3.800 -0.085 1.183", "H -3.083 -1.721 1.189", "H -2.756 -0.712 -3.008", "H -3.478 -1.966 -1.957", "H -4.198 -0.336 -2.019", "H -0.220 3.716 -1.975", "H 1.357 3.425 -1.193", "H 0.724 2.259 -2.390", "H -0.007 3.537 1.691", "H -1.422 2.485 1.989", "H -1.561 3.884 0.887", "H 2.156 -2.147 1.519", "H 0.381 -1.982 1.658", "H 1.076 -3.007 0.390", "H 2.684 -0.367 -2.222", "H 1.586 -1.764 -2.369", "H 0.959 -0.129 -2.633", "H -0.055 -4.118 -1.508", "H -0.721 -2.112 -1.173", "H -0.757 -3.569 -2.762", "H 0.565 0.776 2.242", "H 0.479 1.531 3.587", "H 3.177 0.027 1.277", "H 2.446 0.417 3.110", "H 3.351 0.664 -0.182", "H 3.917 0.942 3.050"], "intermediate 2": ["C -1.522 -3.106 0.369", "Si -0.084 -2.097 -0.205", "C 1.519 -3.017 -0.220", "O -0.385 -1.483 -1.717", "Si -0.693 0.075 -2.156", "C -0.198 0.374 -3.907", "C -2.443 0.523 -1.761", "O 0.333 0.980 -1.151", "Si 0.887 0.671 0.780", "C 2.658 0.640 0.210", "C -0.057 2.204 1.240", "O 0.022 -0.748 0.765", "O 1.218 3.232 -2.125", "O -0.513 0.292 4.345", "O 1.413 0.384 2.628", "O -2.283 -0.355 2.401", "H -1.373 -3.446 1.406", "H -1.639 -3.997 -0.270", "H -2.456 -2.525 0.323", "H 2.342 -2.374 -0.570", "H 1.455 -3.891 -0.888", "H 1.766 -3.378 0.792", "H -0.342 1.433 -4.175", "H -0.815 -0.236 -4.587", "H 0.861 0.114 -4.068", "H -2.631 1.587 -1.977", "H -2.657 0.344 -0.695", "H -3.145 -0.079 -2.361", "H 2.940 1.648 -0.137", "H 2.771 -0.042 -0.644", "H 3.361 0.341 1.000", "H -0.030 2.431 2.314", "H -1.107 2.097 0.926", "H 0.360 3.065 0.694", "H 1.325 3.882 -1.412", "H -1.566 -0.557 1.766", "H 2.102 3.145 -2.517", "H -0.715 1.164 4.719", "H -1.271 0.076 3.742", "H 1.983 -0.386 2.795", "H 0.671 0.361 3.333", "H -2.754 -1.194 2.521", "H 0.693 1.847 -1.524"], "saddle 2": ["C -3.339 0.238 -0.443", "Si -1.734 1.133 -0.231", "C -1.744 2.858 -0.896", "O -1.322 1.141 1.368", "Si -0.002 0.742 2.267", "C -0.521 -0.211 3.765", "C 0.988 2.255 2.665", "O 0.884 -0.253 1.243", "Si 0.297 -1.124 -0.753", "C -0.538 -2.437 0.262", "C 2.114 -1.063 -1.115", "O -0.517 0.293 -1.001", "O 0.594 -0.631 -4.463", "O 0.731 1.710 -3.134", "O -0.156 -1.874 -2.396", "O 2.823 -1.652 2.418", "H -3.271 -0.789 -0.051", "H -4.149 0.760 0.094", "H -3.614 0.186 -1.509", "H -0.763 3.339 -0.755", "H -1.985 2.866 -1.971", "H -2.503 3.461 -0.370", "H -1.130 0.418 4.436", "H 0.362 -0.553 4.330", "H -1.115 -1.094 3.481", "H 0.409 2.945 3.301", "H 1.271 2.789 1.743", "H 1.910 1.985 3.205", "H 0.221 -2.991 0.836", "H -1.093 -3.154 -0.362", "H -1.235 -1.991 0.986", "H 2.645 -1.788 -0.478", "H 2.513 -0.064 -0.891", "H 2.332 -1.306 -2.165", "H 1.460 -0.939 -4.775", "H 0.746 0.280 -4.092", "H 1.615 -0.788 1.664", "H 1.617 1.985 -2.853", "H 0.315 1.337 -2.329", "H -1.083 -2.144 -2.521", "H 0.157 -1.395 -3.270", "H 2.459 -2.340 2.998", "H 3.350 -2.137 1.763"], "the products' complex": ["C -2.957 -1.763 0.168", "Si -1.797 -0.350 -0.113", "C -2.514 0.990 -1.168", "O -1.328 0.245 1.349", "Si -0.285 1.289 2.091", "C -1.067 2.959 2.256", "C 0.233 0.527 3.698", "O 1.038 1.506 1.093", "Si 0.899 -1.845 -0.429", "C 0.533 -2.807 1.106", "C 1.366 -2.863 -1.901", "O -0.409 -0.898 -0.880", "O 0.581 0.928 -2.653", "O 3.092 0.203 -2.511", "O 2.124 -0.773 -0.050", "O 0.728 2.914 -1.171", "H -2.499 -2.540 0.799", "H -3.244 -2.222 -0.793", "H -3.875 -1.410 0.665", "H -2.752 0.615 -2.177", "H -1.817 1.836 -1.268", "H -3.445 1.367 -0.715", "H -0.373 3.675 2.725", "H -1.355 3.354 1.268", "H -1.974 2.902 2.879", "H -0.642 0.353 4.345", "H 0.933 1.187 4.236", "H 0.731 -0.441 3.528", "H 0.290 -2.145 1.950", "H 1.413 -3.408 1.382", "H -0.315 -3.492 0.947", "H 0.550 -3.556 -2.161", "H 1.562 -2.222 -2.776", "H 2.272 -3.456 -1.696", "H 0.144 0.226 -2.093", "H 1.553 0.659 -2.734", "H 0.593 1.815 -2.052", "H 3.418 -0.483 -3.117", "H 3.732 0.931 -2.572", "H 1.507 0.704 0.758", "H 2.613 -0.404 -0.818", "H 0.840 2.473 -0.283", "H -0.097 3.421 -1.113"], "saddle 3": ["C -2.721 -0.689 -1.893", "Si -1.552 0.581 -1.240", "C -1.391 2.089 -2.291", "O -1.978 1.031 0.302", "Si -1.459 0.577 1.788", "C -1.541 1.978 2.978", "C -2.243 -0.994 2.347", "O 0.218 0.228 1.525", "Si 1.205 0.212 -0.020", "C 1.762 1.975 0.062", "C 2.299 -1.208 0.425", "O -0.062 -0.141 -1.019", "O 1.456 -0.044 3.706", "O 2.299 -2.312 -3.241", "O 2.448 0.186 -2.132", "O 0.032 -2.867 -1.808", "H -2.780 -1.555 -1.215", "H -3.730 -0.259 -1.996", "H -2.397 -1.043 -2.886", "H -0.671 2.798 -1.854", "H -2.364 2.597 -2.390", "H -1.043 1.817 -3.301", "H -1.010 2.858 2.582", "H -2.591 2.256 3.168", "H -1.084 1.695 3.940", "H -3.321 -0.845 2.522", "H -1.787 -1.343 3.288", "H -2.118 -1.780 1.585", "H 2.384 2.285 -0.787", "H 0.883 2.636 0.120", "H 2.338 2.114 0.992", "H 2.804 -0.982 1.378", "H 1.682 -2.107 0.580", "H 3.064 -1.423 -0.330", "H 1.960 0.753 3.941", "H -0.749 -3.067 -2.346", "H 2.113 -0.758 3.664", "H 3.022 -2.880 -2.934", "H 1.496 -2.631 -2.760", "H 2.034 0.788 -2.769", "H 2.416 -0.706 -2.565", "H -0.094 -1.939 -1.519", "H 0.770 0.115 2.403"]}, "run_times": ["search by a learned potential (OrbMol-v2) plus a model of solvation (43 atoms): 1,385 s on 32 vCPUs (AMD EPYC).", "convergence of saddles, with the descents to their ends, by B3LYP-D4 in C-PCM water, in PySCF, 4 runs (43 atoms): 1,733 to 2,186 s each on 16 vCPUs (AMD EPYC, Intel Xeon).", "relaxation of the lowest candidates by B3LYP-D4 in C-PCM water, in PySCF, 5 runs (33 to 43 atoms): 306 to 1,457 s each on 16 vCPUs (AMD EPYC).", "vibrations by B3LYP-D4 in C-PCM water, in PySCF, 16 runs (30 to 43 atoms): 547 to 1,598 s each on 32 vCPUs (AMD EPYC, Intel Xeon).", "def2-TZVPD single points in PySCF, in four functionals in SMD water, and in ωB97M-V also in C-PCM and a vacuum, 8 runs (43 atoms): 868 to 1,171 s each on 16 vCPUs (AMD EPYC, Intel Xeon).", "search by a learned potential (OrbMol-v2) plus a model of solvation, 3 runs (13 to 33 atoms): 259 to 448 s each on 16 vCPUs (AMD EPYC, Intel Xeon).", "relaxation of the lowest candidates by B3LYP-D4 in C-PCM water, in PySCF (30 atoms): 326 s on 8 vCPUs (AMD EPYC).", "relaxation of the lowest candidates by B3LYP-D4 in C-PCM water, in PySCF, 2 runs (3 to 13 atoms): 17 to 107 s each on 4 vCPUs (AMD EPYC).", "vibrations by B3LYP-D4 in C-PCM water, in PySCF, 2 runs (3 to 13 atoms): 7 to 149 s each on 4 vCPUs (AMD EPYC, Intel Xeon).", "search by a learned potential (OrbMol-v2) plus a model of solvation (3 atoms): 10 s on 4 vCPUs (AMD EPYC).", "def2-TZVPD single points in PySCF, in four functionals in SMD water, and in ωB97M-V also in C-PCM and a vacuum, 2 runs (30 to 33 atoms): 527 to 827 s each on 8 vCPUs (AMD EPYC).", "def2-TZVPD single points in PySCF, in four functionals in SMD water, and in ωB97M-V also in C-PCM and a vacuum, 2 runs (3 to 13 atoms): 18 to 98 s each on 4 vCPUs (AMD EPYC)."]}